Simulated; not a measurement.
{"film": "amorphous SiO₂ with one OH group to six Si", "gas": "H₂", "bond": "Si–OH", "reaction": "Si–OH + H₂ → Si–H + H₂O", "method": "Plane-wave PAW DFT in VASP 6.6.1, at Γ, in fixed periodic cells with one molecule and no spin. The learned potential PET-MAD, with D3(BJ), proposed paths from each bond's roomiest sides, chose the bonds that DFT repeats, and chose the optimiser's steps. r²SCAN+rVV10 converged every minimum and saddle on its own forces at 400 eV, and relaxed down both sides of each saddle. Vibrations, and the energies that an outcome or a doubt quotes, are also at those settings. The other energies are single points at those structures, at 600 eV and with harder PAW datasets for most non-metals, in r²SCAN+rVV10, r²SCAN, rev-vdW-DF2 and PBE0-D3(BJ), of which the last three may prefer other structures. The top and the products were also tried as a triplet and with opposed spins, in r²SCAN+rVV10.", "cells": "The film is modelled by 5 periodic cells, with no surface, which were chosen from 12 for a low energy and a wide gap. Each was built from chosen groups, with no dangling bond, by Wooten, Winer and Weaire's bond switching on our own rough springs, at a chosen 2.15 g/cm³, so its chemistry is assumed, and a deposited film has more defects. The learned potential PET-MAD-S 1.6 then relaxed each, with or without a brief anneal, and kept whichever of 60 or more local disturbances lowered it, and r²SCAN+rVV10 relaxed it to zero stress. This record uses 5 of them, with their atoms relaxed again in VASP.", "atoms_in_a_cell": {"Si": 36, "O": 75, "H": 6}, "check_against_measurements": "These reactions missed our check against the literature, which is thin, and covers only H₂O and H₂ at Si–O, Ge–O, Si–Si and Si–N. With zero-point energies, r²SCAN+rVV10's lowest energies of reaction were 0.5 to 1.6 eV under four measured enthalpies, in silica, a sodium silicate and amorphous silicon, with one sign right. That mean error of 1.1 eV, or 530% of their size, misses both our first mark of 35% and the looser 0.3 eV that replaced it. Looking afterwards, we found each measured value between our lowest and typical ones, so these quickly made cells' most strained bonds are probably weaker than those that such measurements see. Only two of three measured orders were right, as H₂ came out harder to free from silicon than from its nitride. Two barriers met their mark of 25% on average, which says little: H₂'s release from silicon was 36% too high, and SiO₂'s typical barrier for H₂O matched a value that a model only extrapolates from the growth of cracks.", "known_errors": "In 14 such reactions of small molecules, all four functionals put the top too low against CCSD(T), by 0.16 to 0.23 eV on average (12 to 18%). So their agreement doesn't bound the error, and a rate may be 10³ to 10⁴ times too high at 25 °C, though tunnelling would raise the true one. Their energies of reaction were 0.03 to 0.05 eV off (4 to 8%). At 26 bonds in films, none of them a sulphide or selenide, our second DFT code agreed in r²SCAN+rVV10 to about 0.01 eV (1 to 2%). So did a 2×2×2 mesh, but for In₂O₃ and silicon's Si–Si, where it was 0.05 to 0.08 eV higher (3 to 13%). The search can miss the molecule's lowest pose near a bond, which leaves a barrier too low. The rest is by the learned potential. In a cell twice as wide, tops moved by 0.05 eV on average (3%) and products by 0.08 eV (13%), mostly down. The choice of random bonds leaves a typical value unsure by about 0.2 eV (11% of a top, and 27% of an energy of reaction), and a lowest value depends on these cells' few most strained bonds. In eight cases of silicon's compounds with no metal, a search with twice the effort moved no lowest or median top or energy of reaction by over 0.07 eV (7% of their mean size).", "definitions": "The molecule H–Y splits across one of the film's bonds M–X, to give M–Y and X–H. Here M is Si, X is O, and Y is the molecule's other H. Energies over the free gas include the strain of making room in a cell of fixed volume, which a surface would spare, and which can outweigh the bonds' own energies in a dense film or for a large molecule. The molecule reacts alone, inside the film. A second molecule, a surface, a charge or a radical can lower the barrier greatly. Other reactions, as where H goes to an atom that isn't bonded to M, weren't searched, and may be easier or end lower. These products too may lie lower once they have moved further apart. The top is the path's highest saddle, and the barrier counts from the lowest minimum found before it, which is usually the intact molecule near the bond or bound to M. Its way through the film to that minimum isn't included, and may be the slower step. The potential also proposed other forms of the molecule and of the products near the path's two ends, and the ways between those and the path weren't followed. The energy of reaction is that of the products' lowest form found, with the molecule that leaves taken to the gas. Where the film relaxed lower once the gas was taken away, energies count from that. Rates are for one bond, by harmonic transition-state theory, with no tunnelling or back reaction. Only the molecule, M, X and X's own H vibrate, none more softly than 60 cm⁻¹. A prefactor goes with the barrier as given, and so holds the zero-point term. The rate at 1 bar is the rate once there times the chance that a molecule is there, in equilibrium with an ideal gas, and free energies have each gas at 1 bar. The film needn't last at these temperatures.", "search": "The cells have 30 such bonds. The potential searched 30 at random. At the random ones it found a saddle at 30. Those counts aren't DFT's.", "summary_eV": {"the lowest top over the free gas": {"r²SCAN+rVV10": 2.19, "r²SCAN": 2.28, "rev-vdW-DF2": 2.1, "PBE0-D3(BJ)": 2.14}, "the barrier at the bond with the lowest top": {"r²SCAN+rVV10": 2.15, "r²SCAN": 2.16, "rev-vdW-DF2": 2.04, "PBE0-D3(BJ)": 2.14}, "the lowest energy of reaction": {"r²SCAN+rVV10": 1.03, "r²SCAN": 0.93, "rev-vdW-DF2": 0.87, "PBE0-D3(BJ)": 0.84}, "a typical top over the free gas": {"r²SCAN+rVV10": 2.31, "r²SCAN": 2.41, "rev-vdW-DF2": 2.22, "PBE0-D3(BJ)": 2.27, "note": "It's over 3 bonds."}, "a typical barrier": {"r²SCAN+rVV10": 2.29, "r²SCAN": 2.31, "rev-vdW-DF2": 2.19, "PBE0-D3(BJ)": 2.28, "note": "It's over 3 bonds."}, "a typical energy of reaction": {"r²SCAN+rVV10": 1.22, "r²SCAN": 1.12, "rev-vdW-DF2": 1.1, "PBE0-D3(BJ)": 1.04, "note": "It's over 3 bonds."}}, "methods_agree_on": {"the sign of the lowest energy of reaction": true, "the sign of a typical energy of reaction": true, "the order of the bonds' tops": true, "the order of their energies of reaction": true}, "bonds": [{"cell": 2, "atoms_M_and_X": [20, 41], "chosen_for": "being typical", "outcome": "The path has one saddle.", "over_the_free_gas_and_the_bare_film_eV": {"before the top": {"r²SCAN+rVV10": 0.05, "r²SCAN": 0.13, "rev-vdW-DF2": 0.09, "PBE0-D3(BJ)": 0.0}, "top": {"r²SCAN+rVV10": 2.27, "r²SCAN": 2.37, "rev-vdW-DF2": 2.22, "PBE0-D3(BJ)": 2.24}, "products": {"r²SCAN+rVV10": 1.21, "r²SCAN": 1.12, "rev-vdW-DF2": 1.1, "PBE0-D3(BJ)": 1.04}}, "barrier_eV": {"r²SCAN+rVV10": 2.23, "r²SCAN": 2.25, "rev-vdW-DF2": 2.13, "PBE0-D3(BJ)": 2.24}, "r²SCAN+rVV10": {"zero-point_energies_to_add_eV": {"before the top": 0.08, "top": 0.12, "products": 0.16}, "top's_imaginary_wavenumber_with_the_rest_of_the_film_held_per_cm": 1211, "bare_film": {"M's_neighbours_Å": "O 1.61, O 1.62, O 1.62, O 1.63", "X's_neighbours_Å": "H 0.96, Si 1.62", "angles_at_X_from_M_degrees": [124], "distances_Å": {"M–X": 1.62}, "Bader_charges": {"M": 3.26, "X": -1.48}, "gap_at_Γ_eV": {"r²SCAN+rVV10": 6.28, "PBE0-D3(BJ)": 8.32}}, "before the top": {"distances_Å": {"M–X": 1.62, "M–Y": 4.06, "Y–H": 0.74, "X–H": 2.36}, "Bader_charges": {"M": 3.26, "X": -1.44, "Y": 0.0, "H": 0.0}, "Y's_neighbours_Å": "H 0.74", "gap_at_Γ_eV": {"r²SCAN+rVV10": 6.16, "PBE0-D3(BJ)": 8.2}}, "top": {"distances_Å": {"M–X": 1.81, "M–Y": 1.72, "Y–H": 1.11, "X–H": 1.14}, "Bader_charges": {"M": 3.21, "X": -1.36, "Y": -0.56, "H": 0.53}, "gap_at_Γ_eV": {"r²SCAN+rVV10": 5.71, "PBE0-D3(BJ)": 7.49}}, "products": {"distances_Å": {"M–Y": 1.47}, "Bader_charges": {"M": 3.12, "Y": -0.66}, "Y's_neighbours_Å": "Si 1.47", "gap_at_Γ_eV": {"r²SCAN+rVV10": 6.35, "PBE0-D3(BJ)": 8.39}}, "atoms_about_M_at_the_top_Å": "Si(M) 0.00 0.00 0.00; O -0.12 -1.00 -1.29; O -1.22 1.09 0.14; O 1.16 1.02 -0.55; H(Y) -0.87 -1.10 1.00; O(X) 1.06 -0.56 1.35; H(H) 0.14 -1.21 1.48; H 2.02 -0.77 1.31; O -3.25 -1.04 0.07; O -1.91 -3.01 -1.00; Si -3.11 -2.64 -0.01; O -2.79 -3.27 1.42", "rates": {"25 °C": {"log10_prefactor_per_s": 11.7, "log10_rate_once_there_per_s": -26.0, "log10_rate_at_1_bar_per_s": -32.7, "its_range_over_the_methods": [-34.4, -31.8], "free_energy_of_reaction_eV": 1.23}, "400 °C": {"log10_prefactor_per_s": 11.5, "log10_rate_once_there_per_s": -5.1, "log10_rate_at_1_bar_per_s": -10.8, "its_range_over_the_methods": [-11.5, -10.4], "free_energy_of_reaction_eV": 1.12}, "900 °C": {"log10_prefactor_per_s": 11.3, "log10_rate_once_there_per_s": 1.8, "log10_rate_at_1_bar_per_s": -3.4, "its_range_over_the_methods": [-3.8, -3.1], "free_energy_of_reaction_eV": 1.03}}}}, {"cell": 2, "atoms_M_and_X": [24, 42], "chosen_for": "a low top", "outcome": "The path has one saddle. The barrier counts from another minimum of the molecule's, which lies 0.13 eV under the path's start.", "over_the_free_gas_and_the_bare_film_eV": {"before the top": {"r²SCAN+rVV10": 0.03, "r²SCAN": 0.11, "rev-vdW-DF2": 0.06, "PBE0-D3(BJ)": 0.0}, "top": {"r²SCAN+rVV10": 2.19, "r²SCAN": 2.28, "rev-vdW-DF2": 2.1, "PBE0-D3(BJ)": 2.14}, "products": {"r²SCAN+rVV10": 1.2, "r²SCAN": 1.12, "rev-vdW-DF2": 1.09, "PBE0-D3(BJ)": 1.05}}, "barrier_eV": {"r²SCAN+rVV10": 2.15, "r²SCAN": 2.16, "rev-vdW-DF2": 2.04, "PBE0-D3(BJ)": 2.14}, "r²SCAN+rVV10": {"zero-point_energies_to_add_eV": {"before the top": 0.1, "top": 0.12, "products": 0.16}, "top's_imaginary_wavenumber_with_the_rest_of_the_film_held_per_cm": 1229, "bare_film": {"M's_neighbours_Å": "O 1.61, O 1.61, O 1.62, O 1.64", "X's_neighbours_Å": "H 0.97, Si 1.62", "angles_at_X_from_M_degrees": [118], "distances_Å": {"M–X": 1.62}, "Bader_charges": {"M": 3.25, "X": -1.46}, "gap_at_Γ_eV": {"r²SCAN+rVV10": 6.28, "PBE0-D3(BJ)": 8.32}}, "before the top": {"distances_Å": {"M–X": 1.62, "M–Y": 3.43, "Y–H": 0.74, "X–H": 2.85}, "Bader_charges": {"M": 3.25, "X": -1.48, "Y": 0.0, "H": 0.01}, "Y's_neighbours_Å": "H 0.74", "gap_at_Γ_eV": {"r²SCAN+rVV10": 6.22, "PBE0-D3(BJ)": 8.26}}, "top": {"distances_Å": {"M–X": 1.77, "M–Y": 1.75, "Y–H": 1.15, "X–H": 1.13}, "Bader_charges": {"M": 3.2, "X": -1.42, "Y": -0.57, "H": 0.55}, "gap_at_Γ_eV": {"r²SCAN+rVV10": 5.23, "PBE0-D3(BJ)": 7.0}}, "products": {"distances_Å": {"M–Y": 1.47}, "Bader_charges": {"M": 3.12, "Y": -0.66}, "Y's_neighbours_Å": "Si 1.47", "gap_at_Γ_eV": {"r²SCAN+rVV10": 6.37, "PBE0-D3(BJ)": 8.4}}, "atoms_about_M_at_the_top_Å": "Si(M) 0.00 0.00 0.00; O 0.79 -0.84 -1.16; O 1.01 -0.43 1.24; O -1.43 -0.74 0.41; H(Y) -0.79 0.94 -1.24; O(X) 0.18 1.72 0.38; H(H) -0.31 1.78 -0.63; H 1.00 2.12 0.80; Si 0.19 -1.26 -2.59; Si 0.82 -0.48 2.82; Si -2.89 -0.09 0.68; H -1.89 -1.61 -1.81; O -1.43 -1.35 -2.63; O -3.50 0.32 -0.76; O 2.45 2.37 1.61", "rates": {"25 °C": {"log10_prefactor_per_s": 11.8, "log10_rate_once_there_per_s": -24.6, "log10_rate_at_1_bar_per_s": -31.6, "its_range_over_the_methods": [-33.1, -30.1], "free_energy_of_reaction_eV": 1.22}, "400 °C": {"log10_prefactor_per_s": 11.5, "log10_rate_once_there_per_s": -4.6, "log10_rate_at_1_bar_per_s": -10.6, "its_range_over_the_methods": [-11.2, -9.9], "free_energy_of_reaction_eV": 1.12}, "900 °C": {"log10_prefactor_per_s": 11.2, "log10_rate_once_there_per_s": 2.0, "log10_rate_at_1_bar_per_s": -3.5, "its_range_over_the_methods": [-3.9, -3.1], "free_energy_of_reaction_eV": 1.02}}}}, {"cell": 3, "atoms_M_and_X": [1, 40], "chosen_for": "a low top", "outcome": "The path has 2 saddles.", "over_the_free_gas_and_the_bare_film_eV": {"before the top": {"r²SCAN+rVV10": -0.13, "r²SCAN": -0.04, "rev-vdW-DF2": -0.12, "PBE0-D3(BJ)": -0.14}, "top": {"r²SCAN+rVV10": 2.2, "r²SCAN": 2.3, "rev-vdW-DF2": 2.11, "PBE0-D3(BJ)": 2.15}, "products": {"r²SCAN+rVV10": 1.23, "r²SCAN": 1.14, "rev-vdW-DF2": 1.09, "PBE0-D3(BJ)": 1.04}}, "barrier_eV": {"r²SCAN+rVV10": 2.33, "r²SCAN": 2.34, "rev-vdW-DF2": 2.23, "PBE0-D3(BJ)": 2.29}, "r²SCAN+rVV10": {"zero-point_energies_to_add_eV": {"before the top": 0.05, "top": 0.13, "products": 0.15}, "top's_imaginary_wavenumber_with_the_rest_of_the_film_held_per_cm": 1174, "each_step's_start,_saddle_and_end_over_the_path's_start,_at_the_search's_settings,_eV": [[0.0, 2.3, 1.62], [1.62, 1.72, 1.01]], "bare_film": {"M's_neighbours_Å": "O 1.62, O 1.62, O 1.63, O 1.64", "X's_neighbours_Å": "H 0.97, Si 1.62", "angles_at_X_from_M_degrees": [114], "distances_Å": {"M–X": 1.62}, "Bader_charges": {"M": 3.25, "X": -1.46}, "gap_at_Γ_eV": {"r²SCAN+rVV10": 6.12, "PBE0-D3(BJ)": 8.18}}, "before the top": {"distances_Å": {"M–X": 1.62, "M–Y": 3.6, "Y–H": 0.75, "X–H": 3.63}, "Bader_charges": {"M": 3.25, "X": -1.47, "Y": 0.02, "H": -0.01}, "Y's_neighbours_Å": "H 0.75", "gap_at_Γ_eV": {"r²SCAN+rVV10": 6.2, "PBE0-D3(BJ)": 8.26}}, "top": {"distances_Å": {"M–X": 1.77, "M–Y": 1.72, "Y–H": 1.14, "X–H": 1.13}, "Bader_charges": {"M": 3.2, "X": -1.4, "Y": -0.57, "H": 0.52}, "gap_at_Γ_eV": {"r²SCAN+rVV10": 4.95, "PBE0-D3(BJ)": 6.75}}, "products": {"distances_Å": {"M–Y": 1.47}, "Bader_charges": {"M": 3.11, "Y": -0.66}, "Y's_neighbours_Å": "Si 1.47", "gap_at_Γ_eV": {"r²SCAN+rVV10": 6.25, "PBE0-D3(BJ)": 8.21}}, "atoms_about_M_at_the_top_Å": "Si(M) 0.00 0.00 0.00; O 1.03 0.23 1.26; O -0.32 1.20 -1.08; O 1.02 -0.94 -0.98; H(Y) -1.29 0.61 0.96; O(X) -1.20 -1.30 0.14; H(H) -1.60 -0.48 0.81; H -0.85 -2.18 0.46; Si 0.82 -1.26 -2.55; Si 0.75 0.33 2.85; O -0.01 -1.07 3.25; O -0.16 1.63 3.16; O 0.00 -3.55 0.63; H -0.33 -4.10 -0.11; O -2.54 -2.03 3.05; O -4.19 -1.42 1.11", "rates": {"25 °C": {"log10_prefactor_per_s": 9.9, "log10_rate_once_there_per_s": -29.4, "log10_rate_at_1_bar_per_s": -31.8, "its_range_over_the_methods": [-33.5, -30.3], "free_energy_of_reaction_eV": 1.23}, "400 °C": {"log10_prefactor_per_s": 9.8, "log10_rate_once_there_per_s": -7.6, "log10_rate_at_1_bar_per_s": -10.6, "its_range_over_the_methods": [-11.4, -9.9], "free_energy_of_reaction_eV": 1.1}, "900 °C": {"log10_prefactor_per_s": 9.6, "log10_rate_once_there_per_s": -0.3, "log10_rate_at_1_bar_per_s": -3.4, "its_range_over_the_methods": [-3.9, -3.0], "free_energy_of_reaction_eV": 0.98}}}}, {"cell": 3, "atoms_M_and_X": [27, 41], "chosen_for": "being typical", "outcome": "The path has one saddle.", "over_the_free_gas_and_the_bare_film_eV": {"before the top": {"r²SCAN+rVV10": 0.12, "r²SCAN": 0.22, "rev-vdW-DF2": 0.12, "PBE0-D3(BJ)": 0.11}, "top": {"r²SCAN+rVV10": 2.26, "r²SCAN": 2.36, "rev-vdW-DF2": 2.11, "PBE0-D3(BJ)": 2.24}, "products": {"r²SCAN+rVV10": 1.23, "r²SCAN": 1.13, "rev-vdW-DF2": 1.11, "PBE0-D3(BJ)": 1.04}}, "barrier_eV": {"r²SCAN+rVV10": 2.14, "r²SCAN": 2.14, "rev-vdW-DF2": 2.0, "PBE0-D3(BJ)": 2.13}, "r²SCAN+rVV10": {"zero-point_energies_to_add_eV": {"before the top": 0.11, "top": 0.14, "products": 0.16}, "top's_imaginary_wavenumber_with_the_rest_of_the_film_held_per_cm": 1152, "bare_film": {"M's_neighbours_Å": "O 1.61, O 1.61, O 1.62, O 1.62", "X's_neighbours_Å": "H 0.97, Si 1.62", "angles_at_X_from_M_degrees": [116], "distances_Å": {"M–X": 1.62}, "Bader_charges": {"M": 3.26, "X": -1.44}, "gap_at_Γ_eV": {"r²SCAN+rVV10": 6.12, "PBE0-D3(BJ)": 8.18}}, "before the top": {"distances_Å": {"M–X": 1.63, "M–Y": 3.45, "Y–H": 0.74, "X–H": 3.21}, "Bader_charges": {"M": 3.26, "X": -1.44, "Y": 0.0, "H": 0.0}, "Y's_neighbours_Å": "H 0.74", "gap_at_Γ_eV": {"r²SCAN+rVV10": 6.1, "PBE0-D3(BJ)": 8.16}}, "top": {"distances_Å": {"M–X": 1.84, "M–Y": 1.66, "Y–H": 1.08, "X–H": 1.17}, "Bader_charges": {"M": 3.21, "X": -1.34, "Y": -0.55, "H": 0.5}, "gap_at_Γ_eV": {"r²SCAN+rVV10": 5.75, "PBE0-D3(BJ)": 7.61}}, "products": {"distances_Å": {"M–Y": 1.46}, "Bader_charges": {"M": 3.13, "Y": -0.65}, "Y's_neighbours_Å": "Si 1.46", "gap_at_Γ_eV": {"r²SCAN+rVV10": 6.3, "PBE0-D3(BJ)": 8.35}}, "atoms_about_M_at_the_top_Å": "Si(M) 0.00 0.00 0.00; O 0.10 -1.62 -0.11; O 1.39 0.74 -0.49; O 0.23 0.28 1.61; H(Y) -0.57 0.20 -1.55; H(H) -1.51 0.24 -1.01; O(X) -1.80 0.38 0.11; H -2.43 -0.21 0.57; Si 1.66 0.12 2.35; H -2.59 2.32 -0.19; O -0.30 2.84 -2.11; O -2.60 3.12 -0.73; O -1.97 -0.79 -3.74", "rates": {"25 °C": {"log10_prefactor_per_s": 11.7, "log10_rate_once_there_per_s": -24.4, "log10_rate_at_1_bar_per_s": -33.0, "its_range_over_the_methods": [-34.7, -30.5], "free_energy_of_reaction_eV": 1.25}, "400 °C": {"log10_prefactor_per_s": 11.5, "log10_rate_once_there_per_s": -4.5, "log10_rate_at_1_bar_per_s": -11.1, "its_range_over_the_methods": [-11.9, -10.0], "free_energy_of_reaction_eV": 1.15}, "900 °C": {"log10_prefactor_per_s": 11.3, "log10_rate_once_there_per_s": 2.2, "log10_rate_at_1_bar_per_s": -3.7, "its_range_over_the_methods": [-4.2, -3.1], "free_energy_of_reaction_eV": 1.07}}}}, {"cell": 4, "atoms_M_and_X": [10, 42], "chosen_for": "low products", "outcome": "The path has 2 saddles.", "over_the_free_gas_and_the_bare_film_eV": {"before the top": {"r²SCAN+rVV10": -0.11, "r²SCAN": -0.04, "rev-vdW-DF2": -0.13, "PBE0-D3(BJ)": -0.15}, "top": {"r²SCAN+rVV10": 2.37, "r²SCAN": 2.47, "rev-vdW-DF2": 2.36, "PBE0-D3(BJ)": 2.34}, "products": {"r²SCAN+rVV10": 1.03, "r²SCAN": 0.93, "rev-vdW-DF2": 0.87, "PBE0-D3(BJ)": 0.84}}, "barrier_eV": {"r²SCAN+rVV10": 2.49, "r²SCAN": 2.51, "rev-vdW-DF2": 2.5, "PBE0-D3(BJ)": 2.5}, "r²SCAN+rVV10": {"zero-point_energies_to_add_eV": {"before the top": 0.03, "top": 0.14, "products": 0.15}, "top's_imaginary_wavenumber_with_the_rest_of_the_film_held_per_cm": 1300, "each_step's_start,_saddle_and_end_over_the_path's_start,_at_the_search's_settings,_eV": [[0.0, 2.46, 1.51], [1.51, 1.59, 0.97]], "bare_film": {"M's_neighbours_Å": "O 1.60, O 1.60, O 1.60, O 1.65", "X's_neighbours_Å": "H 0.97, Si 1.60", "angles_at_X_from_M_degrees": [118], "distances_Å": {"M–X": 1.6}, "Bader_charges": {"M": 3.27, "X": -1.48}, "gap_at_Γ_eV": {"r²SCAN+rVV10": 6.03, "PBE0-D3(BJ)": 8.08}}, "before the top": {"distances_Å": {"M–X": 1.6, "M–Y": 4.78, "Y–H": 0.75, "X–H": 5.43}, "Bader_charges": {"M": 3.27, "X": -1.47, "Y": 0.0, "H": 0.0}, "Y's_neighbours_Å": "H 0.75", "gap_at_Γ_eV": {"r²SCAN+rVV10": 6.07, "PBE0-D3(BJ)": 8.13}}, "top": {"distances_Å": {"M–X": 1.72, "M–Y": 1.7, "Y–H": 1.12, "X–H": 1.14}, "Bader_charges": {"M": 3.23, "X": -1.42, "Y": -0.58, "H": 0.53}, "gap_at_Γ_eV": {"r²SCAN+rVV10": 5.3, "PBE0-D3(BJ)": 7.09}}, "products": {"distances_Å": {"M–Y": 1.46}, "Bader_charges": {"M": 3.12, "Y": -0.65}, "Y's_neighbours_Å": "Si 1.46", "gap_at_Γ_eV": {"r²SCAN+rVV10": 6.13, "PBE0-D3(BJ)": 8.18}}, "atoms_about_M_at_the_top_Å": "Si(M) 0.00 0.00 0.00; O -0.97 0.26 1.28; O 1.43 -0.18 0.80; O 0.33 1.30 -1.00; H(Y) -1.40 -0.27 -0.91; O(X) 0.18 -1.54 -0.75; H(H) -0.89 -1.26 -1.03; H 0.66 -2.34 -0.39; Si 0.68 1.24 -2.59; O 0.14 -0.18 -3.17; O -3.59 0.49 0.69; O -2.65 -2.61 -0.27; O -1.89 -1.95 -2.72; O 1.64 -3.54 0.15; Si -1.17 -0.95 -3.77; Si -3.17 -2.13 -1.75; O -3.98 -0.76 -1.61", "rates": {"25 °C": {"log10_prefactor_per_s": 8.4, "log10_rate_once_there_per_s": -33.6, "log10_rate_at_1_bar_per_s": -34.9, "its_range_over_the_methods": [-36.6, -34.5], "free_energy_of_reaction_eV": 1.03}, "400 °C": {"log10_prefactor_per_s": 8.5, "log10_rate_once_there_per_s": -10.1, "log10_rate_at_1_bar_per_s": -12.0, "its_range_over_the_methods": [-12.7, -11.8], "free_energy_of_reaction_eV": 0.89}, "900 °C": {"log10_prefactor_per_s": 8.4, "log10_rate_once_there_per_s": -2.3, "log10_rate_at_1_bar_per_s": -4.2, "its_range_over_the_methods": [-4.6, -4.1], "free_energy_of_reaction_eV": 0.76}}}}, {"cell": 5, "atoms_M_and_X": [1, 38], "chosen_for": "being typical", "outcome": "The path has one saddle.", "over_the_free_gas_and_the_bare_film_eV": {"before the top": {"r²SCAN+rVV10": -0.12, "r²SCAN": -0.03, "rev-vdW-DF2": -0.12, "PBE0-D3(BJ)": -0.14}, "top": {"r²SCAN+rVV10": 2.4, "r²SCAN": 2.5, "rev-vdW-DF2": 2.32, "PBE0-D3(BJ)": 2.34}, "products": {"r²SCAN+rVV10": 1.22, "r²SCAN": 1.12, "rev-vdW-DF2": 1.1, "PBE0-D3(BJ)": 1.03}}, "barrier_eV": {"r²SCAN+rVV10": 2.52, "r²SCAN": 2.53, "rev-vdW-DF2": 2.45, "PBE0-D3(BJ)": 2.48}, "r²SCAN+rVV10": {"zero-point_energies_to_add_eV": {"before the top": 0.03, "top": 0.12, "products": 0.16}, "top's_imaginary_wavenumber_with_the_rest_of_the_film_held_per_cm": 1013, "bare_film": {"M's_neighbours_Å": "O 1.61, O 1.61, O 1.61, O 1.62", "X's_neighbours_Å": "H 0.97, Si 1.61", "angles_at_X_from_M_degrees": [127], "distances_Å": {"M–X": 1.61}, "Bader_charges": {"M": 3.26, "X": -1.48}, "gap_at_Γ_eV": {"r²SCAN+rVV10": 6.13, "PBE0-D3(BJ)": 8.2}}, "before the top": {"distances_Å": {"M–X": 1.61, "M–Y": 3.98, "Y–H": 0.75, "X–H": 3.32}, "Bader_charges": {"M": 3.26, "X": -1.48, "Y": 0.02, "H": -0.01}, "Y's_neighbours_Å": "H 0.75", "gap_at_Γ_eV": {"r²SCAN+rVV10": 6.18, "PBE0-D3(BJ)": 8.25}}, "top": {"distances_Å": {"M–X": 1.78, "M–Y": 1.71, "Y–H": 1.19, "X–H": 1.1}, "Bader_charges": {"M": 3.21, "X": -1.41, "Y": -0.6, "H": 0.56}, "gap_at_Γ_eV": {"r²SCAN+rVV10": 4.84, "PBE0-D3(BJ)": 6.61}}, "products": {"distances_Å": {"M–Y": 1.47}, "Bader_charges": {"M": 3.12, "Y": -0.65}, "Y's_neighbours_Å": "Si 1.47", "gap_at_Γ_eV": {"r²SCAN+rVV10": 6.17, "PBE0-D3(BJ)": 8.22}}, "atoms_about_M_at_the_top_Å": "Si(M) 0.00 0.00 0.00; O -0.60 -1.51 -0.12; O 0.92 0.53 1.24; O -1.45 0.63 0.52; H(Y) 1.43 -0.53 -0.78; O(X) 0.12 0.90 -1.53; H(H) 0.99 0.22 -1.60; H -0.45 1.11 -2.30; Si 0.01 -2.90 0.38; O 1.30 -2.57 1.29; O 3.43 0.92 0.46; O 1.63 3.28 -0.55; O -0.66 1.70 -3.96", "rates": {"25 °C": {"log10_prefactor_per_s": 9.2, "log10_rate_once_there_per_s": -33.4, "log10_rate_at_1_bar_per_s": -35.0, "its_range_over_the_methods": [-36.7, -33.8], "free_energy_of_reaction_eV": 1.24}, "400 °C": {"log10_prefactor_per_s": 9.2, "log10_rate_once_there_per_s": -9.7, "log10_rate_at_1_bar_per_s": -11.9, "its_range_over_the_methods": [-12.6, -11.3], "free_energy_of_reaction_eV": 1.12}, "900 °C": {"log10_prefactor_per_s": 9.0, "log10_rate_once_there_per_s": -1.8, "log10_rate_at_1_bar_per_s": -4.0, "its_range_over_the_methods": [-4.5, -3.7], "free_energy_of_reaction_eV": 1.01}}}}], "run_times": ["r²SCAN+rVV10 relaxation of the film alone, in VASP, 5 runs (117 atoms): 204 to 357 s each on 16 vCPUs (AMD EPYC, Intel Xeon).", "a search for the reaction's paths with the learned potential PET-MAD and D3(BJ), 5 runs (119 atoms): 1,375 to 1,630 s each on 8 vCPUs (AMD EPYC).", "r²SCAN+rVV10 search for the saddle and its two sides, in VASP, with the learned potential PET-MAD choosing the steps, 6 runs (119 atoms): 1,622 to 6,777 s each on 16 vCPUs (AMD EPYC).", "r²SCAN+rVV10 relaxation of the products, in VASP, with the learned potential PET-MAD choosing the steps, 12 runs (116 atoms): 165 to 420 s each on 16 vCPUs (AMD EPYC, Intel Xeon).", "single points in r²SCAN+rVV10, then rev-vdW-DF2, then r²SCAN, then PBE0-D3(BJ), in VASP, 24 runs (2 to 119 atoms): 158 to 1,943 s each on 16 vCPUs (AMD EPYC, Intel Xeon).", "r²SCAN+rVV10 vibrations of the reacting atoms, by finite differences, in VASP, 24 runs (116 to 119 atoms): 550 to 2,434 s each on 16 vCPUs (AMD EPYC, Intel Xeon).", "r²SCAN+rVV10 single points with no spin, opposed spins and as a triplet, in VASP, 12 runs (116 to 119 atoms): 617 to 4,269 s each on 16 vCPUs (AMD EPYC, Intel Xeon).", "r²SCAN+rVV10 relaxation of the film once the gas is taken out, in VASP, with the learned potential PET-MAD choosing the steps, 6 runs (117 atoms): 120 to 473 s each on 16 vCPUs (AMD EPYC, Intel Xeon).", "r²SCAN+rVV10 relaxation and vibrations of the free gas, in VASP, 2 runs (2 to 3 atoms): 198 to 507 s each on 16 vCPUs (AMD EPYC, Intel Xeon)."]}